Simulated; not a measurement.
{"formula": "LaPt5Ge2", "space_group": "Immm", "property": "relaxed structure and formation energy", "method": {"name": "r²SCAN", "program": "our DFT code", "known_error": "On alloys and other crystals with few anions or none in our tests, it missed measured formation enthalpies by 0.05 eV per atom and volumes by 1.5% on average. Its competing phases and elements may have used any of our builds. Put on one zero, their energies agreed within 0.13 meV per atom in nine of ten, but about one magnetic run in fifty ended in another state."}, "notes": ["A learned potential took the relaxation's first steps, and DFT finished it. No distortion of lower symmetry was looked for, except any that an order of spins or orbitals brings, so the crystal may be unstable against one.", "The values with spin–orbit coupling rest on a further run, with no atom moved. All the others leave it out. In our tests on six compounds, our DFT code and VASP differed by 0.01 eV per atom on average in the coupling's effect on the formation energy.", "The hull is built from a list of measured and predicted phases of these elements, in the same method. Most of those were relaxed by a learned potential and then loosely by DFT, which in a few left the potential's cell as it was.", "In our tests the cohesive energies of 22 transition metals missed by 0.4 eV per atom on average, and a compound carries its elements' errors in proportion.", "The states at the Fermi level are averaged over about 0.1 eV.", "A label such as Pt1 counts that element's sites, in the structure's order.", "The formation energy is relative to double hcp La, fcc Pt and diamond Ge.", "Our list of phases has no other structure of this formula, so none was compared."], "structure": {"cell": {"a": 4.035, "b": 7.152, "c": 9.86}, "sites": [["La", "2a", 0, 0, 0], ["Pt", "2d", 0.5, 0, 0.5], ["Pt", "8l", 0, 0.1967, 0.3549], ["Ge", "4j", 0.5, 0, 0.2516]], "relaxed_in": "r²SCAN", "before_relaxation": {"source": "a calculated one from the Alexandria database", "space_group": "Immm", "cell": {"a": 4.04, "b": 7.233, "c": 9.935}, "sites": [["La", "2a", 0, 0, 0], ["Pt", "2d", 0.5, 0, 0.5], ["Pt", "8l", 0, 0.197, 0.3557], ["Ge", "4j", 0.5, 0, 0.2505]]}}, "values": {"formation_energy_eV_per_atom": -0.774, "energy_above_hull_meV_per_atom": 30, "cohesive_energy_eV_per_atom": 5.79, "band_gap_eV": 0.0, "states_at_fermi_level_per_eV_per_atom": 0.45, "unenhanced_sommerfeld_coefficient_mJ_per_K2_per_mol_of_atoms": 1.05, "density_g_per_cm3": 14.7, "volume_Å3_per_atom": 17.78, "magnetic_order": "none", "formation_energy_with_spin_orbit_eV_per_atom": -0.741, "band_gap_with_spin_orbit_eV": 0.0, "states_at_fermi_level_with_spin_orbit_per_eV_per_atom": 0.49, "dimensions_of_bonding": 3, "is_polar": false, "nearest_neighbours_Å": {"Pt–Ge": 2.41, "La–Ge": 3.2}, "neighbours": {"La": "4 Ge at 3.20 Å, 14 Pt (8 at 3.29, 2 at 3.58 and 4 at 3.77 Å) and 2 La at 4.03 Å", "Pt1": "2 Ge at 2.45 Å (180° apart), 8 Pt at 2.85 Å and 2 La at 3.58 Å", "Pt2": "3 Ge (1 at 2.41 and 2 at 2.66 Å), 6 Pt at 2.81 to 2.99 Å and 2 La at 3.29 Å", "Ge": "7 Pt (2 at 2.41, 1 at 2.45 and 4 at 2.66 Å) and 2 La at 3.20 Å"}, "lowest_mixture_of_other_formulas": [{"formula": "La2Pt8Ge", "space_group": "Amm2", "share_of_atoms": 0.589, "formation_energy_eV_per_atom": -0.949, "structure_is_from": "OQMD"}, {"formula": "PtGe", "space_group": "Pnma", "share_of_atoms": 0.321, "formation_energy_eV_per_atom": -0.471, "structure_is_from": "the Materials Project"}, {"formula": "LaPt2Ge2", "space_group": "P2_1/c", "share_of_atoms": 0.089, "formation_energy_eV_per_atom": -1.045, "structure_is_from": "the Materials Project"}], "energy_above_that_mixture_meV_per_atom": 30}, "notes_on_the_results": {"notes": ["The relaxed crystal is itself among the listed phases, one from Alexandria.", "No lower state came from starting with parallel spins."]}, "run_times": {"relaxation_and_ground_state": ["The learned potential PET-MAD, first guess at the structure, which DFT may not use (8 atoms): 13 s on 4 vCPUs (AMD EPYC).", "Our DFT code, r²SCAN single point, 5 runs (8 atoms): from 10 s (72 k-points, spin-polarised) to 19 s (640 k-points) on 4 vCPUs (AMD EPYC), summing to 70 s.", "Our DFT code, r²SCAN relaxation (8 atoms, 288 k-points, 6 steps): 12 s on 16 vCPUs (AMD EPYC).", "Our DFT code, r²SCAN single point with band energies (8 atoms, 320 k-points, bands at 244 k-points): 10 s on 16 vCPUs (AMD EPYC).", "Our DFT code, r²SCAN single point with density of states (8 atoms, 135 k-points, 1,080-point k-mesh for the density of states): 22 s on 4 vCPUs (AMD EPYC).", "Our DFT code, r²SCAN+SOC single point with density of states (8 atoms, 135 k-points, 1,080-point k-mesh for the density of states): 23 s on 16 vCPUs (AMD EPYC).", "Together these used 19 vCPU-minutes."]}}